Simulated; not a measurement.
{"formula": "YScCr2Si2C", "space_group": "Cm", "property": "electric field gradients and quadrupole couplings", "method": {"name": "r²SCAN", "program": "dft", "known_error": "In our tests on 74 crystals, none a known magnet or with a U, 83 quadrupole couplings lay typically 10% from the measured ones, but small ones can be far off, and in four salts with nearly degenerate d orbitals Fe's Mössbauer splittings were mostly 1.6 to 3 times too large."}, "notes": ["The gradients are for atoms at rest. Vzz is the tensor's principal value of largest size. A coupling is the size of eQVzz/h, for the isotope's tabulated quadrupole moment Q (Stone, IAEA, INDC(NDS)-0833, 2021). A site's number counts its element's sites in the structure's order.", "The gradients are those of the magnetic state, whose order, uneven filling of the orbitals or slight distortion can give a site a gradient or an asymmetry that the structure's symmetry forbids. Where it makes a site's atoms differ, the largest is given. An NQR line leaves out the hyperfine field of that order, which would split it.", "The remaining notes are on the crystal's structure and ground state.", "r²SCAN puts the magnetic metals Cr, Fe and Co too low in energy beside many of their compounds, so one that has been made can seem unstable, most of all where that element is among its competing phases.", "r²SCAN can give a metal moments that are too large, or that the real one lacks, and can choose the wrong order."], "caution": "Some of these results are doubtful; see the notes after them.", "structure": {"cell": {"a": 10.531, "b": 3.779, "c": 6.822, "beta": 125.99}, "sites": [["Y", "2a", 0, 0, 0], ["Sc", "2a", 0.1382, 0, 0.5812], ["Cr", "2a", 0.3666, 0, 0.2146], ["Cr", "2a", 0.7769, 0, 0.3767], ["Si", "2a", 0.4322, 0, 0.62], ["Si", "2a", 0.7073, 0, 0.9597], ["C", "2a", 0.5749, 0, 0.308]], "relaxed_in": "r²SCAN", "starting_structure": "a calculated one from the Open Quantum Materials Database"}, "values": {"sites": {"Y": {"Vzz_1e21_V_per_m2": 0.92, "asymmetry": 0.66}, "Sc": {"Vzz_1e21_V_per_m2": -0.85, "asymmetry": 0.9, "Vzz_axis": "along b", "isotope": "45Sc", "quadrupole_coupling_size_MHz": 4.51, "highest_NQR_line_MHz": 0.883}, "Cr1": {"Vzz_1e21_V_per_m2": -3.43, "asymmetry": 0.28, "isotope": "53Cr", "quadrupole_coupling_size_MHz": 12.5, "highest_NQR_line_MHz": 6.31}, "Cr2": {"Vzz_1e21_V_per_m2": -2.8, "asymmetry": 0.34, "isotope": "53Cr", "quadrupole_coupling_size_MHz": 10.1, "highest_NQR_line_MHz": 5.17}, "Si1": {"Vzz_1e21_V_per_m2": 2.8, "asymmetry": 0.13}, "Si2": {"Vzz_1e21_V_per_m2": 2.09, "asymmetry": 0.13}, "C": {"Vzz_1e21_V_per_m2": -3.03, "asymmetry": 0.5}}}, "ground_state": {"method": "r²SCAN", "program": "dft", "energy_above_hull_meV_per_atom": 38, "magnetic_order": "antiferromagnetic"}, "notes_on_the_results": {"notes": ["At Y, Cr1, Cr2, Si1, Si2 and C, a coarser mesh of k-points may change the gradient by up to a quarter, or by 0.04 × 10²¹ V/m² where it is small.", "Where the asymmetry is near 1, Vzz's sign and axis say little."]}, "run_times": {"this_property": ["r²SCAN single point with electric field gradients, 2 runs (14 atoms, spin-polarised): 58 s (480 k-points) and 1.8 min (960 k-points) on 16 vCPUs."]}}